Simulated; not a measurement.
{"formula": "Ba5Ta4O15", "space_group": "P-3m1", "property": "the gap in a hybrid made for molecules, with unscreened exchange at long range", "method": {"name": "a long-range corrected hybrid, starting from the crystal as relaxed in r²SCAN", "program": "dft", "settings": {"hybrid": "CAM-B3LYP"}, "run_in": "CAM-B3LYP", "as_run": ["The DFT code calculated the crystal as relaxed in r²SCAN, with no atom moved, in CAM-B3LYP, which has 19% exact exchange at short range and 65% at long range, with parameters fitted to molecules."], "in_general": "CAM-B3LYP (Yanai et al., 2004) and LC-ωPBE (Vydrov and Scuseria, 2006) lack a crystal's screening. Spin–orbit coupling and zero-point motion are left out. Allowing for those, in our tests CAM-B3LYP's gaps were 1 to 3 eV too wide in semiconductors and main-group oxides, and LC-ωPBE's 4 to 5, reaching 5 and 7 with partly filled d shells. CAM-B3LYP was within about 1 eV in alkali halides and alkaline-earth fluorides. The DFT code gives the levels and the moments. Our own scripts find the band edges, taking levels between the k-mesh's points from a like hybrid of shorter range."}, "notes": ["The DFT code calculated the crystal as relaxed in r²SCAN, with no atom moved, in CAM-B3LYP, which has 19% exact exchange at short range and 65% at long range, with parameters fitted to molecules."], "structure": {"cell": {"a": 5.8, "c": 11.85}, "sites": [["Ba", "1a", 0, 0, 0], ["Ba", "2d", "1/3", "2/3", 0.2114], ["Ba", "2d", "1/3", "2/3", 0.5681], ["Ta", "2c", 0, 0, 0.3137], ["Ta", "2d", "1/3", "2/3", 0.8962], ["O", "3e", 0.5, 0, 0], ["O", "6i", 0.1633, 0.8367, 0.3859], ["O", "6i", 0.1689, 0.8311, 0.8093]], "relaxed_in": "r²SCAN", "starting_structure": "a measured one from the Crystallography Open Database"}, "values": {"band_gap_by_CAM-B3LYP_in_eV": 7.63}, "notes_on_the_results": {"notes": ["Band gap (CAM-B3LYP): 7.63 eV, indirect, from A to Γ. At their nearest, the two edges' k-points lie 0.27 Å⁻¹ apart. The least direct gap is 7.66 eV, at A. r²SCAN's own gap is 3.62 eV, and its least direct gap is 3.65 eV."]}, "run_times": {"this_calculation": ["CAM-B3LYP single point (24 atoms, 36 k-points): 44 s on 16 vCPUs (AMD EPYC).", "The DFT code, double-range-separated hybrid single point with band energies (24 atoms, 36 k-points, bands at 3 k-points): 69 s on 16 vCPUs (AMD EPYC).", "Together these used 30 vCPU-minutes."]}}